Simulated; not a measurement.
{"formula": "AgCuGa2Te2Se2", "space_group": "C2", "property": "Seebeck coefficient against doping and temperature", "of": {"carriers": "electrons"}, "method": {"name": "Boltzmann equation at a constant relaxation time, on r²SCAN's bands with spin–orbit coupling and without rVV10", "program": "The DFT code and BoltzTraP2 26.3.1", "known_error": "In our tests on 18 doped crystals with gaps under 1 eV in r²SCAN, it missed 76 measured coefficients by 24 μV/K in the median, and nine in ten by under 100."}, "notes": ["BoltzTraP2 interpolated the bands from 312 k-points that symmetry leaves distinct, and misses further points near the edges by about 1 meV.", "The undoped values hang on the gap, and the coefficient above all on the assumption that electrons and holes have the same relaxation time. At 300 and 600 K they hold only for a perfect crystal, since a real one's defects can outnumber so few carriers. At 300 K the coefficient can be tens of μV/K off, since the sums count no state over 18 kT from the Fermi level.", "Each mass is that of one parabolic band with as many electrons and the same conductivity or Seebeck coefficient. Those are of the electrons alone, and count the undoped crystal's own among them.", "The values without an axis are for grains of all orientations side by side. In so low a symmetry the axes are the conductivity's principal ones, which are found anew at each doping and temperature.", "While one sign of carrier conducts, the coefficient depends on how the relaxation time changes with energy, and not on its length. The second set of values has scattering in proportion to the density of states, which in doped crystals missed measurements by more, nearly always falling short, and sometimes had the wrong sign.", "Doping only moves the Fermi level in the static crystal's bands, which is crude at 10²¹ per cm³. Phonon drag and polarons are left out, and whether the crystal can be so doped or so heated isn't calculated.", "The remaining notes are on the crystal's structure and ground state.", "r²SCAN+rVV10 puts Cu's and Ag's filled d levels too high, so such a compound's gap is typically 0.6 to 1.1 eV too narrow, and can close.", "With spin–orbit coupling a gap in r²SCAN+rVV10 is usually too narrow, so it needn't be nearer the real one than the gap without."], "caution": "Some of these results are doubtful; see the notes after them.", "values": {"net_doping_per_cm3": [1e+18, 1e+19, 1e+20, 1e+21], "seebeck_coefficient_microvolt_per_K": {"300 K": [-182, -61, -38, null], "600 K": [-277, -123, -73, null], "900 K": [-268, -185, -109, null]}, "seebeck_coefficient_with_scattering_by_density_of_states_microvolt_per_K": {"300 K": [-127, -20, 9, null], "600 K": [-206, -51, 23, null], "900 K": [-229, -88, 19, null]}, "seebeck_coefficient_by_axis_microvolt_per_K": {"best conducting": {"300 K": [-182, -61, -44, null], "600 K": [-276, -123, -83, null], "900 K": [-266, -188, -122, null]}, "second": {"300 K": [-182, -61, -36, null], "600 K": [-276, -122, -68, null], "900 K": [-268, -181, -99, null]}, "third": {"300 K": [-183, -62, -34, null], "600 K": [-278, -123, -66, null], "900 K": [-272, -185, -101, null]}}, "conductivity_over_relaxation_time_1e18_per_ohm_m_s": {"300 K": [0.3, 2.2, 12, null], "600 K": [0.25, 2.0, 11, null], "900 K": [0.32, 1.8, 10, null]}, "conductivity_over_relaxation_time_by_axis_1e18_per_ohm_m_s": {"best conducting": {"300 K": [0.31, 2.4, 13, null], "600 K": [0.27, 2.2, 13, null], "900 K": [0.34, 1.9, 12, null]}, "second": {"300 K": [0.31, 2.3, 12, null], "600 K": [0.26, 2.1, 11, null], "900 K": [0.33, 1.8, 10, null]}, "third": {"300 K": [0.26, 2.0, 10, null], "600 K": [0.23, 1.9, 9.7, null], "900 K": [0.29, 1.6, 9.0, null]}}, "undoped_seebeck_coefficient_microvolt_per_K": {"300 K": -636, "600 K": -326, "900 K": -223}, "undoped_seebeck_coefficient_with_scattering_by_density_of_states_microvolt_per_K": {"300 K": -851, "600 K": -420, "900 K": -270}, "undoped_seebeck_coefficient_by_axis_microvolt_per_K": {"best conducting": {"300 K": -568, "600 K": -309, "900 K": -212}, "second": {"300 K": -658, "600 K": -329, "900 K": -226}, "third": {"300 K": -695, "600 K": -341, "900 K": -233}}, "undoped_conductivity_over_relaxation_time_1e18_per_ohm_m_s": {"300 K": 5e-05, "600 K": 0.021, "900 K": 0.21}, "undoped_conductivity_over_relaxation_time_by_axis_1e18_per_ohm_m_s": {"best conducting": {"300 K": 5.5e-05, "600 K": 0.023, "900 K": 0.22}, "second": {"300 K": 5.1e-05, "600 K": 0.022, "900 K": 0.21}, "third": {"300 K": 4.3e-05, "600 K": 0.019, "900 K": 0.19}}, "undoped_carriers_of_each_sign_per_cm3": {"300 K": 140000000000000.0, "600 K": 7.2e+16, "900 K": 8.8e+17}, "fermi_level_above_the_conduction_band_bottom_eV": {"300 K": [0.03, 0.17, 0.45, null], "600 K": [-0.03, 0.14, 0.43, null], "900 K": [-0.08, 0.1, 0.4, null]}, "conductivity_mass_in_electron_masses": {"300 K": [0.095, 0.13, 0.24, null], "600 K": [0.11, 0.14, 0.25, null], "900 K": [0.14, 0.16, 0.27, null]}, "seebeck_mass_in_electron_masses": {"300 K": [0.082, 0.097, 0.28, null], "600 K": [0.092, 0.11, 0.27, null], "900 K": [0.11, 0.13, 0.29, null]}, "highest_power_factor_over_relaxation_time_1e10_W_per_m_K2_s": {"300 K": 1.8, "600 K": 6.7, "900 K": 15}, "doping_at_that_power_factor_per_cm3": {"300 K": 1e+20, "600 K": 2e+20, "900 K": 2e+20}, "seebeck_coefficient_at_that_power_factor_microvolt_per_K": {"300 K": -35, "600 K": -67, "900 K": -96}, "with_a_coefficient_of_at_least_100_microvolt_per_K": {"highest_power_factor_over_relaxation_time_1e10_W_per_m_K2_s": {"300 K": 1.0, "600 K": 3.2, "900 K": 14}, "doping_at_that_power_factor_per_cm3": {"300 K": 2e+18, "600 K": 2e+19, "900 K": 2e+20}, "seebeck_coefficient_at_that_power_factor_microvolt_per_K": {"300 K": -134, "600 K": -100, "900 K": -100}}, "gap_of_these_bands_eV": 0.5}, "structure": {"cell": {"a": 8.38, "b": 11.56, "c": 5.911, "beta": 134.21}, "sites": [["Ag", "2a", 0, 0, 0], ["Cu", "2b", 0, 0.7792, 0.5], ["Ga", "2a", 0, 0.5096, 0], ["Ga", "2b", 0, 0.2717, 0.5], ["Te", "4c", 0.2378, 0.6477, 0.9853], ["Se", "4c", 0.2315, 0.3855, 0.466]], "relaxed_in": "r²SCAN+rVV10", "starting_structure": "a calculated one from the Materials Project"}, "ground_state": {"method": "r²SCAN+rVV10", "program": "dft", "energy_above_hull_meV_per_atom": 34, "magnetic_order": "none"}, "notes_on_the_results": {"notes": ["The undoped crystal's own electrons and holes change the coefficient by 10 μV/K or more up to 10¹⁸ per cm³ at 900 K, and the second set's often at heavier doping and lower temperature too. Those values hang on the gap, and on giving electrons and holes the same relaxation time. r²SCAN usually makes a gap too narrow. HSE06 gives these bands a gap of 1.07 eV.", "The bands have a gap of 0.50 eV, against a gap of 0.63 eV without spin–orbit coupling.", "Within 0.3 eV of their bottom, the conduction bands have minima at Γ (one valley).", "A null Seebeck coefficient at one doping is where the Fermi level would lie over 0.5 eV beyond the gap, which wasn't calculated.", "The highest power factor is sought among the dopings of 10¹⁷ to 10²¹ per cm³ that give the coefficient the carriers' own sign, and leave the Fermi level within 0.5 eV of the gap. At 300, 600 and 900 K it is still rising at one of those limits. At 300, 600 and 900 K its coefficient is under 100 μV/K in size, so the carriers' own conduction of heat would leave a poor thermoelectric."]}, "run_times": {"this_property": ["r²SCAN single point, 2 runs (8 atoms): 11 s (48 k-points) and 45 s (200 k-points) on 4 vCPUs (Intel Xeon).", "r²SCAN single point with band energies, 2 runs (8 atoms, 120 k-points): 23 s (bands at 5 k-points) and 39 s (bands at 180 k-points) on 4 vCPUs.", "r²SCAN+SOC single point with band energies, 4 runs (8 atoms, 96 k-points): from 39 s (bands at 41 k-points) to 65 s (bands at 138 k-points) on 16 vCPUs (AMD EPYC), summing to 3.5 min.", "BoltzTraP2, band interpolation and Boltzmann transport (8 atoms, 12 bands, 312 irreducible k-points): 22 s on 4 vCPUs (AMD EPYC).", "BoltzTraP2, band interpolation and search for valleys (8 atoms, 12 bands, 312 irreducible k-points): 25 s on 4 vCPUs (AMD EPYC).", "Together these used 67 vCPU-minutes."]}}